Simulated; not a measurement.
{"property": "core-level binding energies and their shifts (XPS)", "surface": "bare Si(100), with buckled dimers (p(2×2))", "species": "SiMe3F (fluorotrimethylsilane), after a reaction on the surface. It is split into C3H9Si (bonded to the surface's Si) and F (bonded to the surface's Si). Within the adsorbate 1 Si–F bond opened.", "structure_from": "r²SCAN+rVV10 in our DFT code relaxed it, after a search with a learned potential. That search was for the whole adsorbate and met this product on the way, so other products may lie lower, and the barrier to it wasn't calculated. In that functional it lies at -2.10 eV from the clean slab and the free adsorbate.", "series": ["Core levels of the products of the adsorption of trimethylsilyl compounds, Me3SiX, on bare Si(100), with buckled dimers (p(2×2)), changing the group X", "Core levels of the products of the adsorption of SiMe3F on Si(100), changing how the surface is ended"], "slab": "The slab was cut from the bulk crystal, with 7 atomic layers and an H-capped back. The lowest 2 layers and their H are held. Here its cell has 57 Si, 25 H, 3 C and F in all, on 1.18 nm², which makes 0.85 of the added species per nm². The p(2×2) buckling stands in for the real face's closely related c(4×2).", "definition": "A binding energy is the energy that takes one electron out of that atom's core shell, with the other electrons relaxed and the nuclei held, as in the main line of an X-ray photoelectron spectrum (XPS). It counts from the clean face's vacuum level, with the substrate's own lines held where they are on the clean face, as spectra are aligned in practice. A measured spectrum counts from the sample's Fermi level, and so lies several eV lower, so it's the distances between the lines here, the substrate's included, that compare with one. A shift is this line less the other, so that a positive one is a higher binding energy. Its initial-state part is the change in the depth of the shell's Kohn–Sham level without a hole, and its final-state part is the rest, which is negative where the hole is better screened. Satellites, multiplets and vibrations are left out.", "method": "Plane-wave PAW DFT in VASP 6.6.1, in r²SCAN, HSE06 and PBEsol, all on that one structure, with a cutoff of 450 eV, real-space projectors, Gaussian smearing of 0.05 eV, a shifted 2×2 mesh, and the Coulomb kernel cut off across the vacuum. The PAW files are Si_GW, H, C and F. Each energy is the difference of two self-consistent total energies, with and without the hole (ΔSCF). The hole is spherical and has no spin, and the rest of the core is frozen. The runs have no spin. The electron leaves the slab. Our own classical correction turns the thin slab, with a hole in every cell, into a thick solid with one hole. It treats the hole as a charge in a layered dielectric (after Komsa and Pasquarello, Phys. Rev. Lett. 110, 095505, 2013), whose permittivity is the slab's own answer to a field in r²SCAN. With a hole the bands' fillings are held, with few or no empty bands, so VASP's warnings of too few bands and of their order are expected. The energy is minimised until a step gains under 3 meV, or for at most 16 steps (twice, if those still gain over 30), in PBEsol from the ground state's orbitals, and then in each other functional from the last one's. That aims at the state which grows out of the ground state, though where the hole pulls an empty level down, electrons can drift into it. HSE06 took one point of that mesh, plus r²SCAN's change from there to the whole mesh. Charges are Bader's, from critic2, and count the hole's own. They're only a rough guide to a shift, since a hole makes its atom's basin swell, and the border between two atoms of one element moves easily. So a species' gain of Bader electrons overstates what the hole draws from the slab, most of all where its atom is bonded to the surface. A bond here is a distance within about 0.4 Å of the sum of two covalent radii. For H that is 0.3 Å, so a line's fragment may be named without an H that bridges to the surface.", "scale": "The calculation gives only differences, so each functional is made to match one measured line of each element, which no shift depends on: Si 2p3/2 at 107.1 eV in SiH4 gas (our estimate from the 107.3 eV that Ozaki et al., 2016 give for Si 2p, which we take for the doublet's centre); F 1s at 694.31 eV in HF gas (as given by Beach, 1985); C 1s at 290.84 eV in CH4 gas (as given by Wang and Chong, 2025).", "known_errors": "Our lab check was on bare and ended faces of Si, Ge, diamond and SiC, small organic molecules on Si and Ge, and bare III–V faces. r²SCAN missed 31 measured shifts between two lines of one element in one sample by 0.12 eV on average, or 25% of their mean size (HSE06 by 0.12 eV and PBEsol by 0.14 eV), and by 0.6 at most, and had the right sign in 24 of the 25 of 0.2 eV or more. It missed 6 distances between lines of unlike elements by 0.17 eV on average, or 0.06% (HSE06 by 0.16 eV and PBEsol by 0.24 eV), and by 0.3 at most. In a change of those from one species or surface to another it missed by 0.23 eV, or 25% of the changes' mean size. That met our own marks. It had no case like this one, with such a species on this sort of substrate, so these values' errors may be larger. On the molecules by which we chose the PAW files, r²SCAN's shifts differed on average from those of all-electron PySCF, whose whole core relaxes, by 0.18 eV for Si (7%; 6 molecules; 0.11 eV in the final-state part alone), 0.03 eV for F (3%; 8 molecules; 0.01 eV in the final-state part alone) and 0.05 eV for C (1%; 10 molecules; 0.03 eV in the final-state part alone). In tests on a few insulators and semiconductors, a line moved by 0.03 eV on average and 0.16 at most with the holes twice as far apart, at the same coverage (21 holes, in PBEsol); by 0.03 eV on average and 0.10 at most with a thicker slab (9 holes, in PBEsol); by 0.01 eV on average and 0.08 at most with a finer k-mesh (15 holes, in PBEsol); by 0.03 eV on average and 0.13 at most with a cutoff of 600 eV and exact projectors (9 holes, in r²SCAN). No shift of a surface species from a free molecule was checked against measurements, and such a one also has the error of the face's vacuum level. The lines are for this coverage, and include the field of the species in the other cells. In three PBEsol tests outside metals, a quarter of the coverage moved a line by 0.14 to 0.37 eV, or 14 to 27% of the species' change to the vacuum level. A line also depends on its structure: bonds 0.02 Å shorter moved one molecule's Hf 4f by 0.22 eV.", "substrate": {"about": "Its own lines are of a hole on one atom near the clean slab's middle, which is only 4 Å under its outermost atoms, moved by their initial-state shifts to the mean of that element's atoms there.", "binding_energy_eV": {"Si 2p3/2": {"r²SCAN": 104.24, "HSE06": 104.29, "PBEsol": 104.34}}, "standard_deviation_of_those_atoms'_levels_in_r²SCAN_eV": {"Si": 0.17}, "electronic_permittivity_in_the_slab's_middle_in_r²SCAN": 12.5, "change_of_the_vacuum_level_from_the_clean_face's_in_r²SCAN_eV": -0.37}, "lines": [{"line": "Si 2p3/2", "atom": "Si1", "which_is": "Si in C3H9Si, bonded to 3 C, and to Si of the surface", "atoms_like_it_with_itself": 1, "bond_lengths_ang": {"C": [1.87, 1.87, 1.88], "surface Si": [2.35]}, "height_over_the_clean_face's_outermost_heavy_atom_ang": 1.9, "binding_energy_eV": {"r²SCAN": 104.82, "HSE06": 104.83, "PBEsol": 104.82}, "shifts": [{"from": "the substrate's own line", "eV": {"r²SCAN": 0.58, "HSE06": 0.54, "PBEsol": 0.48}, "initial-state_part_in_r²SCAN_eV": -0.49, "final-state_part_in_r²SCAN_eV": 1.07}, {"from": "free SiMe3F's Si bonded to F and 3 C", "eV": {"r²SCAN": -2.23, "HSE06": -2.26, "PBEsol": -2.2}, "initial-state_part_in_r²SCAN_eV": 0.16, "final-state_part_in_r²SCAN_eV": -2.39}], "in_r²SCAN": {"bader_charge_without_and_with_the_hole_e": [2.4, 1.0], "species'_gain_of_bader_electrons_with_the_hole": 1.08, "correction_for_the_hole's_images_already_included_eV": 2.8}}, {"line": "F 1s", "atom": "F2", "which_is": "F, bonded to Si of the surface", "atoms_like_it_with_itself": 1, "bond_lengths_ang": {"surface Si": [1.62]}, "height_over_the_clean_face's_outermost_heavy_atom_ang": 1.2, "binding_energy_eV": {"r²SCAN": 690.47, "HSE06": 690.34, "PBEsol": 690.39}, "shifts": [{"from": "free SiMe3F's F bonded to Si", "eV": {"r²SCAN": -1.39, "HSE06": -1.44, "PBEsol": -1.45}, "initial-state_part_in_r²SCAN_eV": 1.0, "final-state_part_in_r²SCAN_eV": -2.39}], "in_r²SCAN": {"bader_charge_without_and_with_the_hole_e": [-0.86, -0.06], "species'_gain_of_bader_electrons_with_the_hole": 0.09, "correction_for_the_hole's_images_already_included_eV": 2.57}}, {"line": "C 1s", "atom": "C3", "which_is": "C in C3H9Si, bonded to 3 H and Si", "atoms_like_it_with_itself": 3, "bond_lengths_ang": {"H": [1.09, 1.09, 1.09], "Si": [1.87]}, "height_over_the_clean_face's_outermost_heavy_atom_ang": 2.8, "binding_energy_eV": {"r²SCAN": 289.07, "HSE06": 289.06, "PBEsol": 289.06}, "shifts": [{"from": "free SiMe3F's C bonded to 3 H and Si", "eV": {"r²SCAN": -1.06, "HSE06": -1.09, "PBEsol": -1.12}, "initial-state_part_in_r²SCAN_eV": 0.6, "final-state_part_in_r²SCAN_eV": -1.66}], "in_r²SCAN": {"bader_charge_without_and_with_the_hole_e": [-0.65, -1.4], "species'_gain_of_bader_electrons_with_the_hole": 0.6, "range_of_the_like_atoms'_initial-state_shifts_from_this_one_eV": [-0.01, 0.12], "correction_for_the_hole's_images_already_included_eV": 3.02}}, {"line": "Si 2p3/2", "atom": "Si4", "which_is": "surface Si bonded to 3 Si, and to F of the species", "atoms_like_it_with_itself": 1, "bond_lengths_ang": {"Si": [2.36, 2.36, 2.41], "species F": [1.62]}, "height_over_the_clean_face's_outermost_heavy_atom_ang": -0.3, "binding_energy_eV": {"r²SCAN": 105.27, "HSE06": 105.32, "PBEsol": 105.27}, "shifts": [{"from": "the substrate's own line", "eV": {"r²SCAN": 1.03, "HSE06": 1.03, "PBEsol": 0.93}, "initial-state_part_in_r²SCAN_eV": 0.65, "final-state_part_in_r²SCAN_eV": 0.38}], "in_r²SCAN": {"bader_charge_without_and_with_the_hole_e": [0.71, -0.24], "correction_for_the_hole's_images_already_included_eV": 2.39}}, {"line": "Si 2p3/2", "atom": "Si5", "which_is": "surface Si bonded to 3 Si, and to Si of the species", "atoms_like_it_with_itself": 1, "bond_lengths_ang": {"Si": [2.36, 2.36, 2.41], "species Si": [2.35]}, "height_over_the_clean_face's_outermost_heavy_atom_ang": -0.2, "binding_energy_eV": {"r²SCAN": 104.14, "HSE06": 104.21, "PBEsol": 104.25}, "shifts": [{"from": "the substrate's own line", "eV": {"r²SCAN": -0.11, "HSE06": -0.08, "PBEsol": -0.09}, "initial-state_part_in_r²SCAN_eV": -0.22, "final-state_part_in_r²SCAN_eV": 0.11}], "in_r²SCAN": {"bader_charge_without_and_with_the_hole_e": [-0.13, -1.47], "correction_for_the_hole's_images_already_included_eV": 2.44}}], "agreement_of_the_functionals": {"shifts_whose_sign_they_agree_on": 5, "shifts_whose_sign_they_disagree_on": 0, "other_shifts_within_0.1_eV_of_zero_in_one_or_more": 1, "their_mean_span": "0.07 eV, or 6% of the shifts' mean size"}, "clean_face's_top_atoms'_binding_energies_in_r²SCAN_eV": ["Si bonded to 3 Si, 0.0 Å deep: 103.74", "Si bonded to 4 Si, 1.5 Å deep: 104.27", "Si bonded to 3 Si, 0.7 Å deep: 104.46"], "structure": {"about": "In Å, with z along the outward normal. The atoms with lines are numbered, and the rest of the species and the slab's nearest atoms follow.", "cell_ang": [[10.872, 0.0, 0.0], [0.0, 10.872, 0.0], [0.0, 0.0, 24.0]], "atoms": ["Si1 0.00 0.00 0.00", "F2 2.72 -2.70 -0.73", "C3 -0.74 -1.51 0.83", "Si4 2.33 -2.32 -2.25", "Si5 0.63 -0.62 -2.18", "H -1.64 -1.85 0.31", "H -1.02 -1.27 1.86", "H -0.03 -2.34 0.85", "C 1.53 0.58 0.90", "H 1.29 0.86 1.93", "H 2.30 -0.20 0.93", "H 1.97 1.46 0.41", "C -1.27 1.38 -0.12", "H -2.16 1.04 -0.66", "H -0.86 2.25 -0.64", "H -1.59 1.70 0.88", "Si 4.14 -1.33 -3.40", "Si 1.34 -4.13 -3.40", "Si -1.15 -1.49 -3.45", "Si 1.51 1.16 -3.45", "Si -3.30 -7.55 -2.67", "Si -1.25 -6.74 -3.41", "Si -4.12 -9.60 -3.41", "Si -1.90 -3.56 -2.67", "Si 3.57 1.92 -2.67", "Si 0.14 -2.82 -4.94", "Si 2.84 -0.12 -4.94"]}, "run_times": ["the ground state of a slab in VASP, in PBEsol and then r²SCAN, with its answer to a field (86 atoms): 461 s on 16 vCPUs (AMD EPYC).", "the ground state of a slab in VASP, in PBEsol and then r²SCAN and then HSE06 (86 atoms): 488 s on 16 vCPUs (AMD EPYC).", "a core hole of a slab in VASP, in PBEsol and then r²SCAN, 5 runs (86 atoms): 177 to 260 s each on 16 vCPUs (AMD EPYC, Intel Xeon).", "a core hole of a slab in VASP, in PBEsol and then r²SCAN and then HSE06, 5 runs (86 atoms): 281 to 646 s each on 16 vCPUs (AMD EPYC, Intel Xeon)."]}